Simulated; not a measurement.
{"formula": "Cu2ScInO4", "space_group": "P-3m1", "property": "point defect", "of": {"defect": "Zr on Sc's site"}, "method": {"name": "HSE06 supercell at one k-point, with the atoms held where r²SCAN left them after a search in PBEsol, and corrected for its size", "program": "VASP 6.6.1, with our DFT code for the band gap and the permittivities, and pydefect 0.10.1 for the correction"}, "notes": ["Charges from +1 to −1 were calculated, in a supercell of 72 atoms whose images lie 9.8 Å apart. There, at one mean-value k-point, away from Γ, VASP relaxed nine defect structures with PBEsol, and then, with r²SCAN, the best at each charge that the defect held. A relaxation stops, often at its first step in the second functional, once it is predicted to gain under 4 meV more in the first or 8 meV in the second, and that gain is counted. One that runs out of steps may have up to 50 meV left. The size correction (after Kumagai and Oba) uses a static permittivity of 7.3 to 12.2 by axis.", "Only the nearest neighbours are listed, so longer bonds may be left out.", "A shallow level's depth isn't the hybrid's own, since the model takes its mass and permittivity from the study in r²SCAN.", "The remaining notes are on the crystal's structure and ground state.", "r²SCAN binds monovalent Cu in oxides too weakly against divalent Cu and the metal, by about 0.1 eV for each Cu atom in our test against measurement. So it makes Cu₂O unstable against CuO and Cu, though the real one is stable.", "r²SCAN puts Cu's and Ag's filled d levels too high, so such a compound's gap is typically 0.8 to 1.5 eV too narrow, and can close."], "caution": "Some of these results are doubtful; see the notes after them.", "values": {"host_band_gap_eV": 2.11, "stable_charges": [1, 0], "further_charges_may_be_stable": true, "transition_levels": [{"charges": "+1/0", "above_valence_band_eV": 2.04, "below_conduction_band_eV": 0.07, "kind": "shallow donor"}]}, "structure": {"cell": {"a": 3.26, "c": 11.46}, "sites": [["Cu", "2d", "1/3", "2/3", 0.2455], ["Sc", "1a", 0, 0, 0], ["In", "1b", 0, 0, 0.5], ["O", "2d", "1/3", "2/3", 0.0871], ["O", "2d", "1/3", "2/3", 0.4056]], "relaxed_in": "r²SCAN", "starting_structure": "a calculated one from the Open Quantum Materials Database"}, "ground_state": {"method": "r²SCAN", "program": "our DFT code", "energy_above_hull_meV_per_atom": 19, "magnetic_order": "none"}, "notes_on_the_results": {"notes": ["VASP then ran HSE06 on two of the defect's structures and on the perfect cell, with the atoms held. Those are the states that were stable in r²SCAN or might become so, with any other spin that lay lowest in PBEsol but that neither of the two could hold, and the hybrid hasn't tested any other charge. The valence-band top is the perfect cell's highest level, moved by r²SCAN's step from its k-point to the true top, and the gap of 2.1 eV is HSE06's by our DFT code.", "As the Fermi level rises through the gap, the defect's charge goes from +1 to 0. (+1/0) is shallow: no deeper state of its electron was found, and a hydrogen-like model with a calculated band mass of 0.52 free-electron masses binds it by roughly 0.067 eV. No negative state was found to be stable in the gap.", "Counting from the valence-band top, the study from r²SCAN's energies, in the same gap, has (+1/0) shallow, about 0.067 eV from the conduction-band bottom by a hydrogen-like model.", "At a charge of +1, it has 6 O at 2.12 Å, where Sc had 6 O at 2.13 Å.", "In HSE06 some of the charge is in a band at a charge of 0, so that state is left out.", "Where Zr has a partly filled d or f shell, its levels are less sure, since its structures and spins come from semilocal functionals, and a hybrid too can misplace such a shell. At a charge of −1 the extra electrons spread widely from each of the search's usual starting structures that settled in PBEsol, whose conduction band lies too low. So three distorted starting structures were relaxed again at a k-point where that band lies 0.82 eV higher. None gave a settled structure with those electrons localised in the gap. A DX centre isn't ruled out.", "These further numbers aren't settled. A state at a charge of 0 isn't counted, since some of the charge is in a band. If it is counted, then by HSE06's own states, at +1 and 0, (+1/0) lies 0.28 eV inside the conduction band. The energy of so spread an electron depends on the cell. At its one k-point, the perfect crystal's lowest empty level lies 0.50 eV above the conduction-band bottom, and the electron gains up to 0.14 eV by exchange with itself."], "on_the_method": {"known_error": "Twenty donors' levels were 0.13 eV from measured ones on average, but the eight deeper than 0.1 eV were 0.3 off and the worst 1.2."}}, "run_times": {"this_property": ["Our DFT code, r²SCAN single point (8 atoms, 98 k-points): 5 s on 4 vCPUs (Intel Xeon).", "Our DFT code, HSE06 single point with band energies (8 atoms, 192 k-points, bands at 4 k-points): 53 s on 16 vCPUs (Intel Xeon).", "Our DFT code, r²SCAN single point with band energies (8 atoms, 225 k-points, bands at 4 k-points): 4 s on 4 vCPUs (Intel Xeon).", "Our DFT code, r²SCAN DFPT Γ-point phonons, permittivity and Born charges with their ground state (8 atoms, 192 k-points, further k-points of its own for the field's response): 23 s on 16 vCPUs (AMD EPYC).", "pydefect, finite-size charge corrections, 9 runs: 2 to 3 s each on 4 vCPUs, summing to 19 s.", "Its runs, timed or not, include those on the perfect crystal, and the semilocal search for the defect's structures."]}}